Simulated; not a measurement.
{"reaction": "Ge(OiPr)2 → Ge(OH)(OiPr) + propene", "what": "Loss of an alkene from OiPr in diisopropoxogermanium, in the gas", "ligands": {"OiPr": "isopropoxo", "OH": "hydroxo"}, "about": "Each species is calculated as one uncharged molecule in vacuum, in its lowest form found, whatever its form in a real solid, liquid or vapour. Molecules are chosen to fill series, and some have never been made.", "series": ["Loss of an alkene from OiPr in M(OiPr)2, in the gas", "Loss of an alkene from X in GeX2, in the gas"], "method": {"program": "The DFT code, in Gaussian basis sets, with all electrons and scalar relativity (X2C).", "structures": "Shapes, conformers and spins were searched with the learned potential OrbMol-v2. The lowest few of each spin were then relaxed in PBE0-D3(BJ), which also gave the harmonic vibrations. That used x2c-TZVPPall on C and H, and the energies' basis on other atoms.", "energies": "Single points on those structures, each with a search for lower electronic states, in x2c-TZVPPall (quadruple zeta from K on) with added diffuse functions, and with no counterpoise correction. Open shells are unrestricted, and so is a singlet where that lowers it. Each species has the spin that is lowest in ωB97M-V, which is the main method. ωB97M(2) is a double hybrid.", "CCSD(T)": "On restricted Hartree–Fock orbitals, in x2c-TZVPPall, plus MP2's change on going to x2c-QZVPPall with added diffuse functions. Hf to Hg instead have cc-pwCVTZ-PP and cc-pwCVQZ-PP, with core potentials. The valence is correlated, with any shells just under it, and the rest is frozen. It isn't extrapolated to a complete basis.", "thermal_terms": "An ideal gas at 1 bar, of rigid rotors with PBE0-D3(BJ)'s unscaled harmonic vibrations. The entropy of modes under about 100 cm⁻¹ is damped by Grimme's formula. Only one conformer counts, so entropies and free energies of floppy molecules are rough. All the methods share these terms, and the spin–orbit shift.", "charges_and_bond_orders": "Intrinsic charges and spin populations come from the DFT code's own form of intrinsic atomic orbitals, and bond orders are Wiberg–Mayer indices in similar orbitals.", "spin_orbit_coupling": "Only degenerate radicals' first-order lowering is counted, from their PBE0 orbitals, or for a free atom from the DFT code's built-in PBE atom."}, "check_against_measurements": "This kind of step is unchecked, as the check had no such case. On 16 measured enthalpies of reductive elimination (of H2, CH4, SiH4 or a halogen, mostly from groups 13 and 14), ωB97M-V is off by a mean of 11 kJ/mol (3.7%), and passes the marks that were set beforehand.", "check_of_the_search": "Of 139 random reactions that were searched again, with 2.5 times the effort and other random starts, 0 of 263 species and 2 of 32 saddles came out over 4 kJ/mol lower. The largest fall in a barrier was 41 kJ/mol (13%). The reaction enthalpies moved by a mean of 0.1 kJ/mol (0.04%). That leaves out 1 whose repeat hadn't ended.", "products_less_reactants": {"enthalpy_at_298_K_kJ_per_mol": {"ωB97M-V": 59.7, "PBE0-D3(BJ)": 68.0, "r²SCAN-D4": 64.6, "ωB97M(2)": 63.0, "CCSD(T)": 58.8}, "agreement": "The 5 values agree on its sign. They span 9 kJ/mol, or 15% of ωB97M-V's.", "its_parts_kJ_per_mol": {"ωB97M-V electronic energy": 70.2, "spin–orbit shift": 0.0, "PBE0-D3(BJ) zero-point energy": -12.5, "heating to 298 K": 2.0}, "PBE0-D3(BJ)_entropy_at_298_K_J_per_mol_K": 176, "ωB97M-V_Gibbs_energy_at_1_bar_kJ_per_mol": {"298 K": 7, "500 K": -31, "700 K": -68}, "D3(BJ)_dispersion's_part_of_PBE0's_value_kJ_per_mol": 11.9}, "barrier": {"path": "One step, in the reactant's spin, in which a hydrogen moves from the alkyl group's second carbon to the ligand's donor atom, whose bond to that group breaks. No other mechanism was searched, and one may be faster.", "search": "It's the lowest found in 40 tries with the learned potential OrbMol-v2, refined in PBE0-D3(BJ). Only the potential's own saddle, which lies close by, was followed downhill to both sides.", "check_against_measurements": "This kind of step is unchecked, as the check had no such case. A check on 9 measured activation energies (of β-hydride elimination from alkyls of B, Al and Ga, and of the decay of SiH4, Si2H6 and GeH4) missed its marks, as only 5 gave a saddle in PBE0. With ωB97M-V added for such saddles, 9 of the same cases give one, and ωB97M-V is off by a mean of 10 kJ/mol (6.3%), and most on Si2H6, whose saddle lies under its products. Its changes between like molecules are 83% off, and too few are clear for a verdict.", "from_the_separate_reactants_to_the_saddle_without_tunnelling": {"enthalpy_at_298_K_kJ_per_mol": {"ωB97M-V": 253.9, "PBE0-D3(BJ)": 246.1, "r²SCAN-D4": 230.6, "ωB97M(2)": 253.6, "CCSD(T)": 257.5}, "agreement": "The 5 values agree on its sign. They span 27 kJ/mol, or 11% of ωB97M-V's.", "its_parts_kJ_per_mol": {"ωB97M-V electronic energy": 274.6, "spin–orbit shift": 0.0, "PBE0-D3(BJ) zero-point energy": -21.5, "heating to 298 K": 0.8}, "PBE0-D3(BJ)_entropy_at_298_K_J_per_mol_K": 6, "ωB97M-V_Gibbs_energy_at_1_bar_kJ_per_mol": {"298 K": 252, "500 K": 251, "700 K": 250}, "D3(BJ)_dispersion's_part_of_PBE0's_value_kJ_per_mol": -0.2}, "saddle_in_PBE0-D3(BJ)": {"imaginary_wavenumber_cm⁻¹": 1665, "breaking": [{"bond": "C–H", "length_Å": 1.312, "order": 0.45}, {"bond": "O–C", "length_Å": 2.058, "order": 0.34}], "forming": [{"bond": "O–H", "length_Å": 1.34, "order": 0.32}], "moving_hydrogen's_intrinsic_charge_e": 0.34, "centre's_intrinsic_charge_e": 0.76, "atoms_Å": "Ge 0.000 0.000 0.000; C -2.442 -2.526 -1.503; C -1.822 -1.169 -1.776; C -2.675 -0.332 -2.709; O -1.655 -0.479 -0.554; H -1.804 -3.112 -0.839; H -3.413 -2.401 -1.019; H -2.585 -3.086 -2.430; H -0.841 -1.327 -2.254; H -3.653 -0.150 -2.258; H -2.202 0.634 -2.898; H -2.824 -0.837 -3.666; C -1.249 2.486 3.098; C -2.132 1.644 2.407; C -2.938 2.082 1.249; O -0.513 0.775 1.480; H -1.004 2.250 4.126; H -0.427 1.798 2.341; H -1.219 3.533 2.816; H -2.393 0.689 2.845; H -3.096 1.270 0.542; H -3.912 2.410 1.635; H -2.477 2.931 0.744"}}, "rates": {"method": "Transition-state theory for this one path, with no tunnelling or recrossing. It's capped where the step or its reverse would outrun the collisions of hard spheres 5 Å across. It's the forward rate alone, in the high-pressure limit, so a small molecule at a reactor's pressure can be far slower, and a surface far faster. The rates aren't checked against measurements, and an error of 10 kJ/mol changes one 8-fold at 300 °C. The methods share their entropies, whose error can be tenfold too, and isn't in the spread.", "200 °C": {"log10_of_the_rate_per_s": {"ωB97M-V": -14.7, "PBE0-D3(BJ)": -13.9, "r²SCAN-D4": -12.2, "ωB97M(2)": -14.7, "CCSD(T)": -15.1}, "spread_across_methods_in_powers_of_ten": 3.0, "in_ωB97M-V": {"set_by": "the saddle", "ΔH_kJ_per_mol": 255, "log10_of_the_prefactor_of_exp(−ΔH/RT)_per_s": 13.4}}, "300 °C": {"log10_of_the_rate_per_s": {"ωB97M-V": -9.8, "PBE0-D3(BJ)": -9.0, "r²SCAN-D4": -7.6, "ωB97M(2)": -9.7, "CCSD(T)": -10.1}, "spread_across_methods_in_powers_of_ten": 2.5, "in_ωB97M-V": {"set_by": "the saddle", "ΔH_kJ_per_mol": 255, "log10_of_the_prefactor_of_exp(−ΔH/RT)_per_s": 13.5}}, "400 °C": {"log10_of_the_rate_per_s": {"ωB97M-V": -6.2, "PBE0-D3(BJ)": -5.6, "r²SCAN-D4": -4.4, "ωB97M(2)": -6.2, "CCSD(T)": -6.5}, "spread_across_methods_in_powers_of_ten": 2.1, "in_ωB97M-V": {"set_by": "the saddle", "ΔH_kJ_per_mol": 255, "log10_of_the_prefactor_of_exp(−ΔH/RT)_per_s": 13.6}}}, "species": [{"species": "Ge(OiPr)2", "name": "diisopropoxogermanium", "formula": "C6H14GeO2", "spin": "singlet", "spins_tried": ["singlet", "triplet"], "starts_relaxed": {"by the learned potential": 38, "by DFT, until clearly higher": 4}, "in_PBE0-D3(BJ)": {"bonds_to_the_centre": [{"ligand": "OiPr", "count": 1, "distances_Å": {"Ge–O": 1.793}, "bond_order": 0.9, "relaxed_force_constant_N_per_m": 332, "ligand's_intrinsic_charge_e": -0.42}, {"ligand": "OiPr", "count": 1, "distances_Å": {"Ge–O": 1.768}, "bond_order": 0.97, "relaxed_force_constant_N_per_m": 367, "ligand's_intrinsic_charge_e": -0.39}], "angles_degrees": {"O–Ge–O": [98]}, "centre's_charge_e": {"intrinsic": 0.81, "Bader": 1.26}, "dipole_moment_D": 1.49, "highest_filled_level_eV": -7.36, "orbital_gap_eV": 5.89, "zero_point_energy_kJ_per_mol": 515.2, "entropy_at_298_K_J_per_mol_K": 464, "strongest_harmonic_infrared_bands_[cm⁻¹,km/mol]": [[653, 111], [1002, 228], [1147, 157], [1159, 90], [3132, 135]], "atoms_Å": "Ge 0.000 0.000 0.000; C -0.065 -3.790 0.473; C -0.646 -2.696 -0.400; C -1.967 -3.100 -1.021; O -0.844 -1.534 0.387; H 0.889 -3.476 0.900; H -0.749 -4.014 1.294; H 0.098 -4.703 -0.103; H 0.069 -2.481 -1.211; H -2.700 -3.305 -0.237; H -2.358 -2.300 -1.652; H -1.853 -3.998 -1.633; C -1.304 1.417 3.560; C -1.567 0.568 2.336; C -2.990 0.708 1.833; O -0.656 0.977 1.320; H -0.271 1.305 3.892; H -1.478 2.471 3.334; H -1.964 1.125 4.380; H -1.384 -0.485 2.575; H -3.152 0.064 0.967; H -3.702 0.422 2.609; H -3.187 1.743 1.545"}}, {"species": "Ge(OH)(OiPr)", "name": "hydroxo(isopropoxo)germanium", "formula": "C3H8GeO2", "spin": "singlet", "spins_tried": ["singlet", "triplet"], "starts_relaxed": {"by the learned potential": 38, "by DFT, until clearly higher": 5}, "in_PBE0-D3(BJ)": {"bonds_to_the_centre": [{"ligand": "OH", "count": 1, "distances_Å": {"Ge–O": 1.775}, "bond_order": 0.97, "relaxed_force_constant_N_per_m": 370, "ligand's_intrinsic_charge_e": -0.42}, {"ligand": "OiPr", "count": 1, "distances_Å": {"Ge–O": 1.79}, "bond_order": 0.91, "relaxed_force_constant_N_per_m": 344, "ligand's_intrinsic_charge_e": -0.42}], "angles_degrees": {"O–Ge–O": [95]}, "centre's_charge_e": {"intrinsic": 0.84, "Bader": 1.28}, "dipole_moment_D": 2.06, "highest_filled_level_eV": -7.54, "orbital_gap_eV": 5.95, "zero_point_energy_kJ_per_mol": 293.3, "entropy_at_298_K_J_per_mol_K": 376, "strongest_harmonic_infrared_bands_[cm⁻¹,km/mol]": [[493, 111], [694, 126], [849, 133], [1014, 121], [1157, 108]], "atoms_Å": "Ge 0.000 0.000 0.000; O 0.240 -1.758 0.041; H 1.152 -2.000 -0.150; C 3.196 2.042 0.469; C 2.135 1.736 -0.568; C 2.646 1.916 -1.982; O 1.699 0.395 -0.400; H 3.553 3.069 0.367; H 4.044 1.365 0.346; H 2.800 1.912 1.477; H 1.287 2.422 -0.413; H 1.860 1.699 -2.707; H 3.479 1.234 -2.167; H 2.992 2.939 -2.144"}}, {"species": "propene", "name": "propene", "formula": "C3H6", "smiles": "C=CC", "spin": "singlet"}], "run_times": ["search over shapes, conformers and spins, with the learned potential OrbMol-v2, 3 runs (9 to 23 atoms): 18 to 121 s each on 4 vCPUs (AMD EPYC).", "PBE0-D3(BJ) relaxations and vibrations, in the DFT code, 2 runs (14 to 23 atoms): 156 to 241 s each on 8 vCPUs (AMD EPYC).", "single points in four functionals, with PBE0's charges and bond orders, in the DFT code, 3 runs (14 to 23 atoms): 83 to 149 s each on 8 vCPUs (AMD EPYC).", "PBE0-D3(BJ) relaxations and vibrations, in the DFT code (9 atoms): 12 s on 4 vCPUs (AMD EPYC).", "single points in four functionals, with PBE0's charges and bond orders, in the DFT code (9 atoms): 27 s on 4 vCPUs (AMD EPYC).", "CCSD(T) in a triple-zeta basis, and MP2 in a quadruple-zeta one, in the DFT code, 2 runs (23 atoms): 516 to 596 s each on 32 vCPUs (AMD EPYC).", "CCSD(T) in a triple-zeta basis, and MP2 in a quadruple-zeta one, in the DFT code (14 atoms): 97 s on 16 vCPUs (AMD EPYC).", "CCSD(T) in a triple-zeta basis, and MP2 in a quadruple-zeta one, in the DFT code (9 atoms): 7 s on 8 vCPUs (AMD EPYC).", "search for the saddle point, with the learned potential OrbMol-v2 (23 atoms): 594 s on 4 vCPUs (AMD EPYC).", "PBE0-D3(BJ) saddle search and vibrations, in the DFT code (23 atoms): 176 s on 8 vCPUs (AMD EPYC)."]}